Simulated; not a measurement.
{"formula": "Mg5PdAu4", "space_group": "P4/mmm", "property": "electric field gradients and quadrupole couplings", "method": {"name": "r²SCAN", "program": "our DFT code", "known_error": "These runs use's own PAW data, which differ from the ground state's."}, "notes": ["The gradients are for atoms at rest. Vzz is the tensor's principal value of largest size. A coupling is the size of eQVzz/h, for the isotope's tabulated quadrupole moment Q (Stone, IAEA, INDC(NDS)-0833, 2021). A site's number counts its element's sites in the structure's order.", "Spin–orbit coupling is left out, which can move the gradients at and beside Au. In our tests it moved some heavy elements' by next to nothing, and Bi's in Bi₂Se₃ by over half."], "caution": "Some of these results are doubtful; see the notes after them.", "values": {"sites": {"Mg1": {"Vzz_1e21_V_per_m2": 0.02}, "Mg2": {"Vzz_1e21_V_per_m2": 0.02}, "Mg3": {"Vzz_1e21_V_per_m2": -0.03}, "Pd": {"Vzz_1e21_V_per_m2": 0.85, "asymmetry": 0.0, "isotope": "105Pd", "quadrupole_coupling_size_MHz": 13.5, "highest_NQR_line_MHz": 4.06}, "Au1": {"Vzz_1e21_V_per_m2": 2.04, "asymmetry": 0.0, "Vzz_axis": "along c", "isotope": "197Au", "quadrupole_coupling_size_MHz": 27.0, "highest_NQR_line_MHz": 13.5}, "Au2": {"Vzz_1e21_V_per_m2": -1.85, "asymmetry": 0.0, "Vzz_axis": "along c", "isotope": "197Au", "quadrupole_coupling_size_MHz": 24.5, "highest_NQR_line_MHz": 12.2}}}, "structure": {"cell": {"a": 3.234, "c": 16.38}, "sites": [["Mg", "1a", 0, 0, 0], ["Mg", "2g", 0, 0, 0.2035], ["Mg", "2g", 0, 0, 0.4062], ["Pd", "1d", 0.5, 0.5, 0.5], ["Au", "2h", 0.5, 0.5, 0.1018], ["Au", "2h", 0.5, 0.5, 0.3056]], "relaxed_in": "r²SCAN", "starting_structure": "a calculated one from the Alexandria database"}, "ground_state": {"method": "r²SCAN", "program": "our DFT code", "energy_above_hull_meV_per_atom": 1, "magnetic_order": "none"}, "notes_on_the_results": {"notes": ["At Au2, a coarser mesh of k-points changes the gradient by 12%.", "By Löwdin's projections in our DFT code, Au1's d orbitals hold 9.83 electrons, and dxy + dx²−y² − (dxz + dyz)/2 − dz² is 0.00, with z along the axis of Vzz; Au2's d orbitals hold 9.83 electrons, and dxy + dx²−y² − (dxz + dyz)/2 − dz² is 0.00, with z along the axis of Vzz. These counts move charge from anions to cations, so they compare only between sites with like neighbours, and to about 0.03 electron. A positive imbalance makes Vzz more positive, but uneven p orbitals, which aren't counted, often outweigh it.", "The gradient at Pd is what is left of large parts that cancel. In our repeats of gradients over 0.3 × 10²¹ V/m² that passed our other checks, our DFT code's and VASP's sizes differed by over a quarter at 3 of 36 sites of Pd.", "The gradient at Au1 and Au2 is less sure than the known error says. Those of linear gold(I) were 11 to 38% too small, and those of square-planar gold(III) up to 1.9 mm/s off, most of all where the measured one is near zero.", "At Mg1, Mg2, Mg3 and Pd, a coarser mesh of k-points may change the gradient by up to a quarter, or by 0.04 × 10²¹ V/m² where it is small.", "At Mg1 the asymmetry comes out as 0.00, and 25Mg's coupling and highest NQR line as 0.11 and 0.033 MHz. Only Vzz is given as a value, and it shows only that the gradient is near zero, since in a metal so small a one may be mostly the k-mesh's noise.", "At Mg2 the asymmetry comes out as 0.00, and 25Mg's coupling and highest NQR line as 0.076 and 0.023 MHz. Only Vzz is given as a value, and it shows only that the gradient is near zero, since in a metal so small a one may be mostly the k-mesh's noise.", "At Mg3 the asymmetry comes out as 0.00, and 25Mg's coupling and highest NQR line as 0.145 and 0.044 MHz. Only Vzz is given as a value, and it shows only that the gradient is near zero, since in a metal so small a one may be mostly the k-mesh's noise."]}, "run_times": {"this_property": ["Our DFT code, r²SCAN single point with electric field gradients (10 atoms, 2,352 k-points): 63 s on 4 vCPUs (Intel Xeon).", "Our DFT code, r²SCAN single point with electric field gradients on a coarser k-mesh as a check (10 atoms, 1,176 k-points): 35 s on 4 vCPUs (Intel Xeon).", "Our DFT code, r²SCAN single point (10 atoms, 484 k-points): 23 s on 4 vCPUs (AMD EPYC).", "Together these used 8.1 vCPU-minutes."]}}